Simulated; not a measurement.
{"formula": "DyCuGe", "space_group": "P6_3mc", "property": "relaxed structure and ground state", "method": {"name": "vdW-DF-cx", "program": "VASP 6.6.1", "in_general": "The crystal is relaxed with density functional theory in VASP, a plane-wave PAW code, using vdW-DF-cx, a nonlocal van der Waals functional, with spin. DFT starts from a learned potential's guess (PET-MAD or PET-OMat) where that lies near the starting structure, and from the starting structure too where the guess goes far. A few collinear magnetic orders are tried wherever a moment survives, and the relaxation keeps the starting symmetry unless such an order lowers it. All this is at 0 K, for perfectly ordered crystals, without zero-point energy, spin–orbit coupling or a Hubbard U. VASP gives the energies, forces and stresses, and our own optimiser moves the atoms and the cell, with the stress corrected for the finite cutoff.", "caveats": ["Holding 4f in the core can leave false steps in formation energy against La and Lu, which keep it in the valence. We haven't measured them in vdW-DF-cx. A frozen 4f shell overstates the lanthanides' contraction. In our r²SCAN tests against measured cells, insulators' volumes were typically 2% too large with Pr or Nd and 1 to 2% too small with Dy to Tm, against 0.5% too large with Y, La or Lu.", "Our PAW files hold the 4f electrons of Dy in the core, as those of a trivalent ion, so its 4f moments and levels are left out unless a method treats that shell by name."]}, "notes": ["Dy is calculated as trivalent, with its 4f electrons held in the core, so their moment and levels are left out.", "Holding 4f in the core can leave false steps in formation energy against La and Lu, which keep it in the valence. We haven't measured them in vdW-DF-cx. A frozen 4f shell overstates the lanthanides' contraction. In our r²SCAN tests against measured cells, insulators' volumes were typically 2% too large with Pr or Nd and 1 to 2% too small with Dy to Tm, against 0.5% too large with Y, La or Lu."], "values": {"volume_Å3_per_atom": 18.24, "density_g_per_cm3": 9.06, "formation_energy_eV_per_atom": -0.747, "band_gap_eV": 0.0, "magnetic_order_without_4f_moments": "none"}, "structure": {"cell": {"a": 4.219, "c": 7.102}, "sites": [["Dy", "2a", 0, 0, 0], ["Cu", "2b", "1/3", "2/3", 0.2165], ["Ge", "2b", "1/3", "2/3", 0.7745]], "relaxed_in": "vdW-DF-cx", "starting_structure": "a calculated one from the Materials Project", "before_relaxation": {"space_group": "P6_3mc", "cell": {"a": 4.232, "c": 7.203}, "sites": [["Dy", "2a", 0, 0, 0], ["Cu", "2b", "1/3", "2/3", 0.2139], ["Ge", "2b", "1/3", "2/3", 0.7758]]}}, "notes_on_the_results": {"notes": ["Relaxed DyCuGe: space group P6_3mc, 6 atoms in the primitive cell, 18.24 Å³ per atom, 9.06 g/cm³", "Neighbours: Dy has 6 Cu (3 at 2.88 and 3 at 3.16 Å), 6 Ge (3 at 2.92 and 3 at 3.12 Å) and 2 Dy at 3.55 Å. Cu has 4 Ge (3 at 2.47 and 1 at 3.14 Å) and 6 Dy (3 at 2.88 and 3 at 3.16 Å). Ge has 4 Cu (3 at 2.47 and 1 at 3.14 Å) and 6 Dy (3 at 2.92 and 3 at 3.12 Å).", "Formation energy: −0.747 eV per atom, from hcp Dy (space group P6_3/mmc), fcc Cu (space group Fm-3m) and Ge (space group Fd-3m).", "Magnetism: no moments. No lower state came from starting with parallel spins. Dy's 4f moment is left out, since its 4f electrons are held in the core.", "Band gap (vdW-DF-cx): none, so it is a metal. Its electrons could fill whole bands, but these overlap the next by at least 1.07 eV. The density of states at the Fermi level, averaged over about 0.1 eV, is 0.15 per eV per atom."]}, "run_times": {"this_calculation": ["The learned potential PET-OMat, first guess at the structure, which DFT may not use (6 atoms): 9 s on 4 vCPUs (Intel Xeon).", "VASP, vdW-DF-cx single point, 4 runs (6 atoms): from 28 s (75 k-points, spin-polarised, light settings) to 72 s (600 k-points) on 16 vCPUs, summing to 3.2 min.", "The learned potential PET-OMat, finite-difference Hessian to precondition DFT's relaxation (6 atoms): 9 s on 4 vCPUs (Intel Xeon).", "VASP, vdW-DF-cx relaxation (6 atoms, 196 k-points, 4 steps): 1.7 min on 16 vCPUs (AMD EPYC).", "VASP, vdW-DF-cx single point with band energies (6 atoms, 600 k-points, bands at 125 k-points): 85 s on 16 vCPUs (Intel Xeon).", "Together these used 1.7 vCPU-hours."]}}